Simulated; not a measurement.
{"formula": "Bi12SiO20", "space_group": "I23", "property": "the elastic constants, and the bulk, shear and Young's moduli", "method": {"name": "small strains, starting from the crystal as relaxed in BEEF-vdW", "program": "VASP 6.6.1", "run_in": "BEEF-vdW", "as_run": ["VASP strained the relaxed crystal, in BEEF-vdW."], "in_general": "The cell is strained slightly along each independent direction, its atoms are relaxed, and the elastic constants are read from the stresses, in the ground state's own method and magnetic order. The moduli are Hill's means for a dense polycrystal at 0 K. They say how a perfect crystal gives at first, and nothing of when it yields or breaks. Our DFT code, VASP or ABINIT gives the forces and stresses, and our own scripts fit the constants to them. Outside our DFT code they also relax the atoms, and they correct VASP's stress for its cutoff."}, "notes": ["VASP strained the relaxed crystal, in BEEF-vdW."], "values": {"bulk_modulus_in_GPa": 51, "shear_modulus_in_GPa": 26, "Young's_modulus_in_GPa": 66}, "structure": {"cell": {"a": 10.336}, "sites": [["Bi", "24f", 0.016, 0.1777, 0.3165], ["Si", "2a", 0, 0, 0], ["O", "8c", 0.1966, 0.1966, 0.1966], ["O", "8c", 0.4069, 0.4069, 0.4069], ["O", "24f", 0.0143, 0.3673, 0.7511]], "relaxed_in": "BEEF-vdW", "starting_structure": "a measured one from the Crystallography Open Database"}, "notes_on_the_results": {"notes": ["Elastic constants in GPa (atoms relaxed under strains of about 1%): C₁₁ = 104, C₁₂ = 23.8, C₄₄ = 19.2.", "A polycrystal, by Hill's mean: bulk modulus 50.6 GPa, shear modulus 25.9 GPa, Young's modulus 66.5 GPa, Poisson's ratio 0.28."]}, "run_times": {"this_calculation": ["The learned potential PET-OMat, finite-difference Hessian to precondition DFT's relaxation, 3 runs (33 atoms): 8 to 17 s each on 4 vCPUs (AMD EPYC), summing to 40 s.", "VASP, BEEF-vdW relaxation in a fixed cell for the elastic constants, 3 runs (33 atoms, 32 k-points): from 4.7 min (2 steps) to 45 min (6 steps) on 32 vCPUs, summing to 65 min.", "Together these used 35 vCPU-hours."]}}